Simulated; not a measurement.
{"title": "The residual resistivity of Rh (fcc) with B between the sites, 5.8 for each 100 of all its sites", "composition, at.%": {"Rh": 94.5, "B": 5.5}, "the perfect crystal": "Rh (fcc), Fm-3m (225)", "series": ["The residual resistivity of Rh (fcc) with B between the sites", "The residual resistivity of Rh (fcc) with defects, about 6 for each 100 of all the crystal's sites", "The residual resistivity of conductors with B between the sites, about 6 for each 100 of all the crystal's sites"], "method": "The Kubo–Greenwood formula, summed by our own script on the levels and velocities of plane-wave PAW DFT in VASP 6.6.1, in r²SCAN, PBEsol and LDA, all on structures that PBEsol relaxed at 520 eV on 2×2×2 k-points. Each method has one self-consistent run on each cell, on 8 other inequivalent k-points, at 400 eV, with a Gaussian smearing of 0.1 eV and the PBE PAW datasets B and Rh. The runs have no spin, and no moments were tried. A periodic cell conducts perfectly by itself, so each one's conductivity, as a mean over directions, was summed with an added scattering rate η of 0.1 to 0.5 eV (a Lorentzian's half width), and fitted to 1/(ρ + aη) + cη. The result is the cells' mean ρ, and the extrapolation is our own. The atoms are at rest, so it leaves out phonons, as well as grain boundaries, surfaces, spin–orbit coupling and localisation beyond the cell.", "structures found by": "Three supercells of different shapes each had 208 Rh sites. In each, 12 B atoms were put at random, but at least 2.45 Å apart, on images of one place. That place is the lowest that the learned potential PET-MAD found for a lone one, by relaxing it from 3 holes and points between neighbours. Each cell was shaken and relaxed on PET-MAD, and PBEsol then relaxed its atoms and its cell. The disorder is frozen in, and wasn't annealed. We didn't calculate whether the crystal would hold so much, or would hold it in this form, so a real film may instead have other defects, clusters or a second phase.", "our tests": "We compared about 680 of our results with about 3 defects for each 100 sites, in PBEsol, with the dilute limit by another method and program, which they needn't match exactly. In hosts with ample carriers, about 530 defects with no spin gave a median of 0.99 times that limit, with four fifths between 0.78 and 1.22 times, and all between 0.3 and 2.5. Another 70 weak scatterers, whose limit is under 5 µΩ·cm, gave 0.8 to 2.3 times, and 34 that were run with spin 0.2 to 1.9. In semimetals and other hosts with few carriers, 46 gave 0.1 to 3.3 times. That leaves out the cases that we call unresolved and ten whose guests lay in another place, and no larger amount was compared. The functionals share these errors, so their spread is no bound on them.", "lab check": "This method narrowly passed its lab check on crystals. r²SCAN (or PBEsol, for three with moments) was off by a factor of 1.32 on average, where our limit for passing is 1.35, against the measured residual resistivities of 21 crystals with 2 to 26% of vacancies or solutes. It gave 0.6 to 1.3 times the measured value, but 3.5 times for one nitride whose perfect crystal is unstable. It put in the right order all ten pairs that differ only in amount, and whose measured values differ by over 20%. None had interstitials or exchanged atoms, and none was of NiAl, TiN, Ru, Mo, Rh or Ir.", "results": {"r²SCAN": {"the residual resistivity, in µΩ·cm": 8.2, "the same from each cell alone, µΩ·cm": [8.0, 8.0, 8.6], "the same from η of 0.2 to 0.6 eV, µΩ·cm": 8.8, "the same for the perfect crystal, which should give zero, µΩ·cm": 0.3, "states at the Fermi level, per eV and atom": 1.2, "the perfect crystal's states there": 1.1}, "PBEsol": {"the residual resistivity, in µΩ·cm": 8.5, "the same from each cell alone, µΩ·cm": [8.3, 8.4, 8.9], "the same from η of 0.2 to 0.6 eV, µΩ·cm": 9.2, "the same for the perfect crystal, which should give zero, µΩ·cm": 0.3, "states at the Fermi level, per eV and atom": 1.3, "the perfect crystal's states there": 1.2}, "LDA": {"the residual resistivity, in µΩ·cm": 8.6, "the same from each cell alone, µΩ·cm": [8.3, 8.4, 8.9], "the same from η of 0.2 to 0.6 eV, µΩ·cm": 9.2, "the same for the perfect crystal, which should give zero, µΩ·cm": 0.3, "states at the Fermi level, per eV and atom": 1.3, "the perfect crystal's states there": 1.2}}, "the methods' range, as % of their mean": 5, "the resistivity over the number of defects for each 100 of all the sites, µΩ·cm": {"r²SCAN": 1.4, "PBEsol": 1.5, "LDA": 1.5}, "each element's rough share of the states at the Fermi level within the atoms' spheres, in r²SCAN, %": {"Rh": 100, "B": 0}, "the relaxed cells, in PBEsol": {"density, g/cm³": 12.3, "the perfect crystal's density, g/cm³": 12.7, "swelling over the perfect crystal with as many sites, % by volume (unsure by 0.5 points or more)": 3.7, "a guest's mean number of host atoms within 1.25 times its distance from the second nearest": {"Rh": 6.0}, "the largest principal strain of any cell against the perfect crystal, at equal volumes, % (unsure by up to 2 points)": 0.1, "rms move of the atoms from their sites, Å": 0.08, "shortest and typical distance from an atom of the first element to the nearest of the second, Å": {"B–B": [2.76, 3.56], "B–Rh": [1.97, 2.02], "Rh–Rh": [2.53, 2.61]}}, "the first cell": {"vectors, Å": [[3.828, -9.547, 9.551], [3.815, -7.649, -11.466], [13.368, 5.727, 0.011]], "atoms, Å": [["B", 11.45, -5.8, 0.04], ["B", 11.47, 0.01, 1.95], ["B", 7.7, -1.86, 3.83], ["B", 17.18, -5.74, -5.72], ["B", 11.46, -11.48, 1.9], ["B", 11.46, -3.8, -1.98], ["B", 5.69, -3.82, 3.82], ["B", 3.87, -7.66, 1.87], ["B", 9.6, -7.68, 3.81], ["B", 3.8, -1.91, -0.02], ["B", 11.43, -3.78, -9.53], ["B", 15.24, -1.93, 3.88], ["Rh", 17.18, -3.78, -9.54], ["Rh", 17.19, -5.69, -7.75], ["Rh", 17.19, -7.77, -5.67], ["Rh", 15.29, -11.46, -3.8], ["Rh", 17.19, -9.57, -3.77], ["Rh", 19.12, -7.66, -3.76], ["Rh", 15.29, -13.36, -2.02], ["Rh", 17.22, -11.45, -1.91], ["Rh", 19.11, -9.56, -1.89], ["Rh", 11.44, -5.81, -9.57], ["Rh", 13.47, -3.79, -9.55], ["Rh", 15.28, -1.88, -9.54], ["Rh", 9.46, -9.42, -7.62], ["Rh", 11.46, -7.49, -7.61], ["Rh", 13.38, -5.71, -7.62], ["Rh", 15.26, -3.78, -7.63], ["Rh", 9.53, -11.47, -5.59], ["Rh", 11.47, -9.56, -5.59], ["Rh", 13.37, -7.65, -5.69], ["Rh", 15.15, -5.7, -5.71], ["Rh", 17.19, -3.69, -5.72], ["Rh", 9.54, -13.39, -3.79], ["Rh", 11.47, -11.49, -3.8], ["Rh", 13.38, -9.57, -3.8], ["Rh", 15.28, -7.67, -3.79], ["Rh", 17.19, -5.74, -3.69], ["Rh", 9.53, -15.28, -1.91], ["Rh", 11.45, -13.39, -1.92], ["Rh", 13.38, -11.45, -1.92], ["Rh", 15.3, -9.55, -1.91], ["Rh", 17.2, -7.66, -1.89], ["Rh", 15.31, -11.31, 0.0], ["Rh", 17.23, -9.54, 0.01], ["Rh", 19.1, -7.65, 0.01], ["Rh", 5.69, -7.61, -9.54], ["Rh", 7.61, -5.74, -9.55], ["Rh", 9.41, -3.83, -9.56], ["Rh", 5.71, -9.49, -7.64], ["Rh", 7.6, -7.59, -7.63], ["Rh", 9.52, -5.74, -7.61], ["Rh", 11.46, -3.82, -7.5], ["Rh", 13.38, -1.88, -7.62], ["Rh", 15.27, 0.01, -7.63], ["Rh", 5.84, -11.45, -5.68], ["Rh", 7.62, -9.5, -5.69], ["Rh", 9.52, -7.63, -5.69], ["Rh", 11.46, -5.76, -5.7], ["Rh", 13.4, -3.78, -5.72], ["Rh", 15.27, -1.89, -5.73], ["Rh", 7.63, -11.46, -3.78], ["Rh", 9.53, -9.55, -3.81], ["Rh", 11.46, -7.66, -3.83], ["Rh", 13.39, -5.75, -3.81], ["Rh", 15.28, -3.8, -3.82], ["Rh", 7.64, -13.38, -1.9], ["Rh", 9.53, -11.48, -1.92], ["Rh", 11.45, -9.56, -1.95], ["Rh", 13.4, -7.67, -1.92], ["Rh", 15.28, -5.76, -1.92], ["Rh", 17.19, -3.83, -1.91], ["Rh", 7.63, -15.27, 0.0], ["Rh", 9.53, -13.39, -0.02], ["Rh", 11.44, -11.45, -0.14], ["Rh", 13.4, -9.54, -0.01], ["Rh", 15.31, -7.67, 0.01], ["Rh", 17.19, -5.76, -0.01], ["Rh", 13.5, -11.44, 1.93], ["Rh", 15.31, -9.52, 1.93], ["Rh", 17.21, -7.64, 1.92], ["Rh", 3.81, -7.62, -7.65], ["Rh", 5.68, -5.73, -7.64], ["Rh", 7.61, -3.96, -7.63], ["Rh", 5.72, -7.63, -5.72], ["Rh", 7.62, -5.74, -5.71], ["Rh", 9.52, -3.84, -5.72], ["Rh", 11.48, -1.87, -5.72], ["Rh", 13.38, 0.02, -5.73], ["Rh", 5.73, -9.54, -3.8], ["Rh", 7.62, -7.65, -3.82], ["Rh", 9.51, -5.76, -3.84], ["Rh", 11.46, -3.81, -3.98], ["Rh", 13.39, -1.88, -3.84], ["Rh", 15.28, 0.0, -3.83], ["Rh", 5.74, -11.47, -1.9], ["Rh", 7.63, -9.57, -1.91], ["Rh", 9.51, -7.68, -1.94], ["Rh", 11.45, -5.84, -2.01], ["Rh", 13.5, -3.82, -1.93], ["Rh", 15.28, -1.89, -1.93], ["Rh", 7.63, -11.49, -0.02], ["Rh", 9.51, -9.58, -0.04], ["Rh", 11.47, -7.81, -0.02], ["Rh", 13.5, -5.77, 0.01], ["Rh", 15.29, -3.85, -0.01], ["Rh", 7.62, -13.4, 1.9], ["Rh", 9.42, -11.5, 1.89], ["Rh", 11.48, -9.46, 1.92], ["Rh", 13.42, -7.67, 1.93], ["Rh", 15.29, -5.76, 1.92], ["Rh", 17.21, -3.97, 1.9], ["Rh", 13.42, -9.55, 3.85], ["Rh", 15.3, -7.64, 3.83], ["Rh", 17.22, -5.76, 3.84], ["Rh", 3.81, -5.74, -5.74], ["Rh", 5.7, -3.85, -5.72], ["Rh", 7.65, -1.93, -5.61], ["Rh", 3.82, -7.63, -3.82], ["Rh", 5.72, -5.74, -3.84], ["Rh", 7.62, -3.85, -3.84], ["Rh", 9.56, -1.89, -3.84], ["Rh", 11.48, 0.02, -3.83], ["Rh", 13.37, 1.91, -3.83], ["Rh", 5.73, -7.65, -1.93], ["Rh", 7.62, -5.76, -1.95], ["Rh", 9.41, -3.82, -1.95], ["Rh", 11.46, -1.77, -1.95], ["Rh", 13.39, 0.01, -1.93], ["Rh", 5.74, -9.59, -0.03], ["Rh", 7.61, -7.68, -0.05], ["Rh", 9.41, -5.74, -0.03], ["Rh", 11.46, -3.75, 0.06], ["Rh", 13.4, -1.91, -0.04], ["Rh", 15.25, 0.02, -0.06], ["Rh", 5.75, -11.49, 1.9], ["Rh", 7.62, -9.6, 1.88], ["Rh", 9.51, -7.68, 1.77], ["Rh", 11.49, -5.76, 2.05], ["Rh", 13.4, -3.86, 1.92], ["Rh", 15.2, -1.94, 1.82], ["Rh", 7.62, -11.5, 3.82], ["Rh", 9.53, -9.7, 3.83], ["Rh", 11.63, -7.66, 3.87], ["Rh", 13.4, -5.74, 3.86], ["Rh", 15.3, -3.97, 3.85], ["Rh", 13.4, -7.63, 5.77], ["Rh", 15.3, -5.74, 5.76], ["Rh", 17.21, -3.87, 5.77], ["Rh", 15.27, 1.89, -5.73], ["Rh", 3.81, -3.85, -3.84], ["Rh", 5.72, -1.94, -3.81], ["Rh", 7.66, 0.0, -3.8], ["Rh", 3.82, -5.72, -1.96], ["Rh", 5.74, -3.85, -1.95], ["Rh", 7.64, -1.9, -1.94], ["Rh", 9.54, 0.01, -1.92], ["Rh", 11.47, 1.93, -1.91], ["Rh", 13.37, 3.81, -1.91], ["Rh", 3.83, -7.65, -0.15], ["Rh", 5.75, -5.74, -0.04], ["Rh", 7.64, -3.83, -0.03], ["Rh", 9.52, -1.9, -0.02], ["Rh", 11.46, 0.02, -0.1], ["Rh", 13.37, 1.93, -0.02], ["Rh", 5.88, -7.67, 1.88], ["Rh", 7.64, -5.73, 1.88], ["Rh", 9.54, -3.83, 1.89], ["Rh", 11.47, -2.03, 1.91], ["Rh", 13.49, 0.02, 1.89], ["Rh", 5.75, -9.61, 3.84], ["Rh", 7.55, -7.68, 3.84], ["Rh", 9.58, -5.65, 3.85], ["Rh", 11.49, -3.86, 3.87], ["Rh", 13.23, -1.94, 3.86], ["Rh", 15.27, 0.11, 3.85], ["Rh", 5.72, -11.48, 5.72], ["Rh", 7.63, -9.57, 5.75], ["Rh", 9.56, -7.64, 5.86], ["Rh", 11.5, -5.73, 5.78], ["Rh", 13.38, -3.84, 5.78], ["Rh", 15.3, -1.93, 5.91], ["Rh", 11.48, -7.64, 7.64], ["Rh", 13.4, -5.72, 7.66], ["Rh", 15.3, -3.84, 7.67], ["Rh", 1.89, -3.83, -1.95], ["Rh", 3.81, -1.93, -2.05], ["Rh", 5.73, 0.0, -1.93], ["Rh", 3.81, -3.94, -0.05], ["Rh", 5.84, -1.89, -0.04], ["Rh", 7.64, 0.04, -0.04], ["Rh", 9.56, 1.93, -0.03], ["Rh", 11.47, 3.84, -0.02], ["Rh", 3.8, -5.62, 1.89], ["Rh", 5.73, -3.83, 1.77], ["Rh", 7.65, -1.9, 1.79], ["Rh", 9.45, 0.02, 1.9], ["Rh", 11.46, 2.04, 1.91], ["Rh", 3.92, -7.68, 3.93], ["Rh", 5.74, -5.84, 3.85], ["Rh", 7.73, -3.91, 3.84], ["Rh", 9.7, -1.93, 3.86], ["Rh", 11.46, 0.02, 3.98], ["Rh", 5.75, -7.65, 5.79], ["Rh", 7.65, -5.74, 5.8], ["Rh", 9.58, -3.85, 5.8], ["Rh", 11.46, -1.94, 5.8], ["Rh", 5.72, -9.54, 7.64], ["Rh", 7.63, -7.64, 7.64], ["Rh", 9.55, -5.71, 7.66], ["Rh", 1.77, -1.89, -0.01], ["Rh", 3.8, 0.13, 0.0], ["Rh", 5.72, 1.91, -0.03], ["Rh", 1.89, -3.78, 1.88], ["Rh", 3.79, -1.86, 2.01], ["Rh", 5.71, 0.05, 1.89], ["Rh", 3.69, -3.79, 3.84], ["Rh", 3.83, -5.74, 5.79], ["Rh", 3.84, -7.65, 7.67], ["Rh", 7.64, -17.17, -1.91]]}, "run_times": ["relaxations with the learned potential PET-MAD, and not DFT, 5 runs (59 to 220 atoms): 29 to 57 s each on 4 vCPUs (AMD EPYC).", "PBEsol relaxation, in VASP, 4 runs (208 to 220 atoms): 2,397 to 5,578 s each on 32 vCPUs (AMD EPYC, Intel Xeon).", "r²SCAN single point with optical matrix elements, in VASP, 6 runs (208 to 220 atoms): 2,450 to 6,928 s each on 32 vCPUs (AMD EPYC, Intel Xeon).", "PBEsol single point with optical matrix elements, in VASP, 6 runs (208 to 220 atoms): 1,592 to 5,430 s each on 32 vCPUs (AMD EPYC, Intel Xeon).", "LDA single point with optical matrix elements, in VASP, 6 runs (208 to 220 atoms): 1,404 to 5,815 s each on 32 vCPUs (AMD EPYC, Intel Xeon)."]}